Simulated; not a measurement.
{"formula": "C7H11MnN2O4P", "space_group": "P2_1", "property": "magnetic ground state among collinear orders", "method": {"name": "r²SCAN+rVV10", "program": "dft", "known_error": "On insulators without a U in our tests, it told rightly whether a magnet has a net moment or is an antiferromagnet in 124 of 135, missed measured ordered moments by 0.4 μB on average, and gave an order to 9 of 22 that really have none. Its competing phases and elements may have used one too. Put on one zero, their energies agreed within 0.13 meV per atom in nine of ten, but about one magnetic run in fifty ended in another state."}, "notes": ["The moments are spins alone, and a site's is that within a sphere whose radius is about 0.4 of its atom's shortest bond.", "Without a U, the gap in r²SCAN+rVV10 of a compound with moments on an open d shell can be several times too narrow."], "caution": "Some of these results are doubtful; see the notes after them.", "values": {"magnetic_order": "antiferromagnetic", "kind_of_order_is_decided_in_this_method": true, "net_moment_μB_per_formula_unit": 0.0, "site_moments_μB": {"Mn": [4.14, -4.14]}, "list_of_orders": [{"order": "spins opposed in none of the Mn–Mn pairs at 5.07 Å, all at 5.30 Å and all at 9.32 Å", "energy_meV_per_magnetic_atom": -1.1}, {"order": "spins opposed in all of the Mn–Mn pairs at 5.07 Å, all at 5.30 Å and all at 9.32 Å", "energy_meV_per_magnetic_atom": -1.1}, {"order": "spins opposed in all of the Mn–Mn pairs at 5.07 Å, all at 5.30 Å and none at 9.32 Å", "energy_meV_per_magnetic_atom": -1.1}, {"order": "the ground state's order (spins opposed in none of the Mn–Mn pairs at 5.07 Å, all at 5.30 Å and none at 9.32 Å)", "energy_meV_per_magnetic_atom": -1.1}, {"order": "parallel spins", "energy_meV_per_magnetic_atom": 0}]}, "structure": {"cell": {"a": 5.071, "b": 10.105, "c": 9.32, "beta": 90.96}, "sites": [["N", "2a", 0.0185, 0, 0.1892], ["N", "2a", 0.2252, 0.7262, 0.7182], ["H", "2a", 0.0498, 0.5936, 0.3987], ["H", "2a", 0.0177, 0.9752, 0.8705], ["H", "2a", 0.1228, 0.3099, 0.7424], ["H", "2a", 0.1616, 0.9868, 0.4063], ["H", "2a", 0.1709, 0.9521, 0.1411], ["H", "2a", 0.2775, 0.0517, 0.9056], ["H", "2a", 0.2872, 0.1173, 0.3001], ["H", "2a", 0.3385, 0.4464, 0.7179], ["H", "2a", 0.3576, 0.3846, 0.4984], ["H", "2a", 0.4087, 0.7408, 0.3165], ["H", "2a", 0.4914, 0.3696, 0.2458], ["Mn", "2a", 0.1377, 0.6698, 0.959], ["C", "2a", 0.0981, 0.6512, 0.6201], ["C", "2a", 0.1102, 0.0599, 0.3235], ["C", "2a", 0.1578, 0.6551, 0.475], ["C", "2a", 0.1936, 0.4031, 0.7897], ["C", "2a", 0.3579, 0.7381, 0.4293], ["C", "2a", 0.4109, 0.8097, 0.6728], ["C", "2a", 0.4854, 0.8175, 0.5305], ["P", "2a", 0.3621, 0.3774, 0.9609], ["O", "2a", 0.0948, 0.0637, 0.868], ["O", "2a", 0.1683, 0.3106, 0.0616], ["O", "2a", 0.3885, 0.7988, 0.0687], ["O", "2a", 0.4275, 0.5186, 0.0111]], "relaxed_in": "r²SCAN+rVV10", "starting_structure": "a measured one from the Crystallography Open Database"}, "ground_state": {"method": "r²SCAN+rVV10", "program": "dft", "energy_above_hull_meV_per_atom": 150}, "notes_on_the_results": {"notes": ["By their coarse meshes of k-points, the list's energies can be several meV off.", "Its volume ends 5% smaller than in the measured structure from which it began. The calculation leaves out thermal and zero-point expansion.", "Spins are parallel out to 5.07 Å, and opposed in all of the Mn–Mn pairs at 5.30 Å and in all at 6.29 Å. The spins form alternating (010) layers, 5.1 Å apart.", "This is the lowest state found from 12 collinear starts. The list's distances and energies, per Mn, are from rougher runs with fewer k-points, on the structure relaxed from parallel spins. With the full k-points, and relaxed only where that promised a gain, this state lies 1.1 meV per Mn below parallel spins. Relaxing this order promised next to no gain, so its structure is the one to which the parallel start relaxed. The list leaves out further states, from −0.9 up."]}}